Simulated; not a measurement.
{"formula": "BaHI", "space_group": "P4/nmm", "property": "electric field gradients and quadrupole couplings", "method": {"name": "r²SCAN+rVV10", "program": "dft", "known_error": "In our tests on 74 crystals, 83 quadrupole couplings of various elements lay typically 10% from the measured ones, and within 25% four times in five, though small ones can be far off."}, "notes": ["The gradients are for atoms at rest. Vzz is the tensor's principal value of largest size. A coupling is the size of eQVzz/h, for the isotope's tabulated quadrupole moment Q (Stone, IAEA, INDC(NDS)-0833, 2021).", "Spin–orbit coupling is left out, which can move the gradients at and beside I. In our tests it moved some heavy elements' by next to nothing, and Bi's in Bi₂Se₃ by over half.", "Our tests had no ²H.", "The remaining notes are on the crystal's structure and ground state.", "The gap in r²SCAN+rVV10 is typically 20 to 30% too narrow, by our tests."], "values": {"sites": {"Ba": {"Vzz_1e21_V_per_m2": 4.67, "asymmetry": 0.0, "isotope": "137Ba", "quadrupole_coupling_size_MHz": 26.6, "highest_NQR_line_MHz": 13.3}, "H": {"Vzz_1e21_V_per_m2": -0.056, "asymmetry": 0.0, "isotope": "2H", "quadrupole_coupling_size_MHz": 0.0039, "highest_NQR_line_MHz": 0.0029}, "I": {"Vzz_1e21_V_per_m2": 0.86, "asymmetry": 0.0, "Vzz_axis": "along c (towards a neighbouring Ba)", "isotope": "127I", "quadrupole_coupling_size_MHz": 14.3, "highest_NQR_line_MHz": 4.29}}}, "structure": {"origin_choice": 2, "cell": {"a": 4.713, "c": 7.689}, "sites": [["Ba", "2c", 0.25, 0.25, 0.1731], ["H", "2a", 0.75, 0.25, 0], ["I", "2c", 0.25, 0.25, 0.6591]], "relaxed_in": "r²SCAN+rVV10", "starting_structure": "a measured one from the Crystallography Open Database"}, "ground_state": {"method": "r²SCAN+rVV10", "program": "dft", "energy_above_hull_meV_per_atom": 0, "magnetic_order": "none"}, "notes_on_the_results": {"notes": ["By Löwdin's projections, I's p orbital along the axis of Vzz holds 1.77 electrons, and the two across it 1.77 each on average. These counts move charge from anions to cations, so they compare only between sites with like neighbours, and to about 0.03 electron. In our tests an imbalance of under 0.2 electron followed the gradient poorly."]}, "run_times": {"this_property": ["r²SCAN+rVV10 single point with electric field gradients (6 atoms, 216 k-points): 8 s on 4 vCPUs (AMD EPYC).", "r²SCAN+rVV10 single point (6 atoms, 216 k-points): 7 s on 4 vCPUs (AMD EPYC).", "Together these used 60 vCPU-seconds."]}}